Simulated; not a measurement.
{"formula": "SrHf(BO3)2", "space_group": "R-3", "property": "surface energy and band edges", "of": {"face": "(0 0 0 1)", "termination": "half a plane of Sr, with BO3 at 1.54 Å beneath it as cut"}, "method": {"name": "r²SCAN on a slab, with HSE06 for the band edges that are marked so", "program": "dft", "known_error": "In our tests on ten faces, ionisation energies were on average 0.4 eV off in HSE06 and 0.8 in r²SCAN, and up to 1.1 and 1.7 too low (MgO), and seven faces' affinities 0.3 and 0.4 eV off on average, and up to 0.9 and 1.2; the surface energy is untested."}, "notes": ["The band edges are the crystal's own, and leave out the face's states in the gap.", "The cut leaves half of one plane on each side, and a face that ends in a whole plane can have very different values.", "The cut breaks 13.7 Sr–O (2.57 Å) bonds per nm², for the two new faces together.", "The slab is bare and stoichiometric. A learned potential (PET-OMat) chose its cut and starting positions, from which r²SCAN relaxed it, with its middle held. A reconstruction may have been missed.", "The values leave out spin–orbit coupling.", "The remaining notes are on the crystal's structure and ground state.", "The gap in r²SCAN is typically 20 to 30% too narrow, by our tests."], "structure": {"cell": {"a": 5.033, "c": 16.597}, "sites": [["Sr", "3a", 0, 0, 0], ["Hf", "3b", 0, 0, 0.5], ["B", "6c", 0, 0, 0.2395], ["O", "18f", 0.0361, 0.4272, 0.9075]], "relaxed_in": "r²SCAN", "starting_structure": "a calculated one, made by putting other elements into a structure from the Materials Project or the Crystallography Open Database and relaxing it with the learned potential PET-OMat", "slab": {"atoms": 80, "thickness_A": 22.1, "surface_cell": {"a": 5.03, "b": 8.72, "gamma": 90.0}}}, "values": {"surface_energy_J_per_m2": 0.89, "ionisation_energy_eV": 4.98, "electron_affinity_eV": -0.89, "ionisation_energy_hse06_eV": 5.84, "electron_affinity_hse06_eV": -1.25, "filled_surface_states_above_valence_top_eV": 0.34, "tensile_surface_stress_averaged_over_directions_N_per_m": -3.0, "outer_atoms_move_out_from_slab_middle_A": {"Sr": -0.71}}, "ground_state": {"method": "r²SCAN", "program": "dft", "energy_above_hull_meV_per_atom": 0, "magnetic_order": "none"}, "notes_on_the_results": {"notes": ["The slab's lowest empty level lies 1.4 eV below the crystal's conduction band. It isn't counted as a state of the face, since it is bound by under 0.7 eV, if at all, and so probably spreads into the vacuum."]}, "run_times": {"this_property": ["The learned potential PET-OMat, first guess at the structure, which DFT may not use (10 atoms): 8 s on 4 vCPUs (Intel Xeon).", "The learned potential PET-OMat, screening and relaxations of candidate slabs, 3 runs (at most 128 atoms): from 1.9 min (1 face) to 8.7 min (13 faces) on 16 vCPUs, summing to 13 min.", "r²SCAN relaxation in a fixed cell (30 atoms, 12 k-points, cell with vacuum, 6 steps): 35 s on 4 vCPUs (Intel Xeon 6975P-C).", "r²SCAN relaxation in a fixed cell, 5 runs (cell with vacuum): from 23 s (50 atoms, 12 k-points, 9 steps) to 45 s (80 atoms, 8 k-points, 5 steps) on 16 vCPUs (AMD EPYC), summing to 2.9 min.", "r²SCAN single point, 6 runs: from 6 s (10 atoms, 96 k-points) to 44 s (30 atoms, 16 k-points, cell with vacuum) on 4 vCPUs, summing to 2.1 min.", "r²SCAN single point, 6 runs (cell with vacuum): from 10 s (40 atoms, 12 k-points) to 38 s (80 atoms, 12 k-points) on 16 vCPUs (AMD EPYC), summing to 2.1 min.", "r²SCAN single point with band energies, 3 runs (bands at 29 k-points, cell with vacuum): from 32 s (50 atoms, 16 k-points) to 74 s (80 atoms, 12 k-points) on 16 vCPUs (AMD EPYC), summing to 2.7 min.", "r²SCAN single point with band energies, 2 runs (10 atoms, bands at 1 k-point): 4 s (50 k-points) and 5 s (4×4×4 k-mesh) on 4 vCPUs (AMD EPYC).", "HSE06 single point with band energies (10 atoms, 50 k-points, bands at 1 k-point): 9 s on 16 vCPUs (AMD EPYC).", "HSE06 single point, 3 runs (6 k-points, cell with vacuum): from 34 s (30 atoms) to 74 s (60 atoms) on 16 vCPUs (AMD EPYC), summing to 2.7 min.", "Together these used 6.4 vCPU-hours.", "These runs were for 3 cuts of its faces together."]}}